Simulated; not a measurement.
{"series": "Core levels after adsorption of Sn(NMe2)4 on the metals, nitrides and oxides that meet in selective deposition", "what_changes": "the surface", "about": "These values are gathered from the members' own records, and the series may have further members that aren't given here. A pair of members is compared in the methods that have both. The methods disagree on it if two put it in opposite orders, each by more than any stated margin, and it's otherwise too close to tell if one is within that margin. Signs are counted likewise. A percentage is null where the mean size is within the margin. Agreement between methods doesn't show that they're right.", "quantities": [{"quantity": "Sn 3d5/2 binding energy from the Fermi level, in eV", "methods_and_checks": ["Plane-wave PAW DFT in VASP 6.6.1, as the difference of total energies with and without a core hole, corrected on a surface for the hole's periodic images. Each functional takes the same structure, which r²SCAN+rVV10 in our DFT code relaxed, mostly from a learned potential's proposal. Each element's binding energies are tied to one measured line, so the functionals' agreement on their size shows little, and it's their changes between members that test them. The runs have a frozen core, and on our test molecules r²SCAN's 2p shifts of Al, Si, P and S were on average 6 to 7% larger than all-electron PySCF's, by up to 0.6 eV, and some metals' were off by as large a share or more. A small shift whose initial- and final-state parts nearly cancel can be off by a larger one. A member with unlike atoms of an element gives the sort that its note names. Unless the quantity names an element, that atom can be of another element from one member to the next, as the one that binds comes first. Outside metals each face has its own zero, its vacuum level, so a change of binding energy between faces includes that of their potentials, and spectra wouldn't show it as it stands. Members can differ in their site and coverage, and their own records have the known errors."], "members": [{"member": "bare Cu(111)", "note": "3d5/2 of Sn in Sn(NMe2)4, bonded to 4 N, and to 2 Cu of the surface; its own record has a doubt; its sort is unchecked against measurements", "r²SCAN": 485.09, "RPBE": 485.06, "PBEsol": 484.99}, {"member": "bare Ru(0001)", "note": "3d5/2 of Sn in Sn(NMe2)4, bonded to 4 N, and to 2 Ru of the surface; its own record has a doubt; its sort is unchecked against measurements", "r²SCAN": 485.17, "RPBE": 485.12, "PBEsol": 485.07}, {"member": "Ru(0001), with a quarter layer of O in hcp hollows (2×2)", "note": "3d5/2 of Sn in Sn(NMe2)4, bonded to 4 N, and to 2 Ru of the surface; its sort is unchecked against measurements", "r²SCAN": 485.06, "RPBE": 485.04, "PBEsol": 484.99}, {"member": "bare Mo(110)", "note": "3d5/2 of Sn in Sn(NMe2)4, bonded to 4 N, and to 2 Mo of the surface; its sort is unchecked against measurements", "r²SCAN": 485.49, "RPBE": 485.43, "PBEsol": 485.38}, {"member": "Mo(110), with half a layer of O in threefold hollows (2×1)", "note": "3d5/2 of Sn in Sn(NMe2)4, bonded to 4 N, and to 2 O of the surface; its sort is unchecked against measurements", "r²SCAN": 486.2, "RPBE": 486.05, "PBEsol": 485.95}, {"member": "bare W(110)", "note": "3d5/2 of Sn in Sn(NMe2)4, bonded to 4 N, and to 3 W of the surface; its sort is unchecked against measurements", "r²SCAN": 485.49, "RPBE": 485.44, "PBEsol": 485.39}, {"member": "bare TiN(100)", "note": "3d5/2 of Sn in Sn(NMe2)4, bonded to 4 N; its sort is unchecked against measurements", "r²SCAN": 486.93, "RPBE": 486.75, "PBEsol": 486.68}], "agreement": {"margin": 0.1, "all methods": {"on_each_member's_sign": {"agree": 7, "disagree": 0}, "on_each_pair's_order": {"agree": 17, "disagree": 0, "too_close_to_tell": 4}}, "RPBE against r²SCAN": {"on_each_member's_sign": {"agree": 7, "disagree": 0}, "on_each_pair's_order": {"agree": 17, "disagree": 0, "too_close_to_tell": 4}, "mean_difference": -0.0771, "mean_absolute_difference_as_percent_of_the_mean_size": 0.0, "mean_absolute_difference_in_changes_between_members_as_percent_of_their_mean_size": 9.0}, "PBEsol against r²SCAN": {"on_each_member's_sign": {"agree": 7, "disagree": 0}, "on_each_pair's_order": {"agree": 17, "disagree": 0, "too_close_to_tell": 4}, "mean_difference": -0.14, "mean_absolute_difference_as_percent_of_the_mean_size": 0.0, "mean_absolute_difference_in_changes_between_members_as_percent_of_their_mean_size": 10.4}}}, {"quantity": "shift from free Sn(NMe2)4's Sn bonded to 4 N, in eV", "methods_and_checks": ["Plane-wave PAW DFT in VASP 6.6.1, as the difference of total energies with and without a core hole, corrected on a surface for the hole's periodic images. Each functional takes the same structure, which r²SCAN+rVV10 in our DFT code relaxed, mostly from a learned potential's proposal. Each element's binding energies are tied to one measured line, so the functionals' agreement on their size shows little, and it's their changes between members that test them. The runs have a frozen core, and on our test molecules r²SCAN's 2p shifts of Al, Si, P and S were on average 6 to 7% larger than all-electron PySCF's, by up to 0.6 eV, and some metals' were off by as large a share or more. A small shift whose initial- and final-state parts nearly cancel can be off by a larger one. A member with unlike atoms of an element gives the sort that its note names. Unless the quantity names an element, that atom can be of another element from one member to the next, as the one that binds comes first. Outside metals each face has its own zero, its vacuum level, so a change of binding energy between faces includes that of their potentials, and spectra wouldn't show it as it stands. Members can differ in their site and coverage, and their own records have the known errors."], "members": [{"member": "bare Cu(111)", "note": "3d5/2 of Sn in Sn(NMe2)4, bonded to 4 N, and to 2 Cu of the surface; counted from free Sn(NMe2)4's Sn bonded to 4 N; its own record has a doubt; its sort is unchecked against measurements", "r²SCAN": -1.54, "RPBE": -1.66, "PBEsol": -1.41}, {"member": "bare Ru(0001)", "note": "3d5/2 of Sn in Sn(NMe2)4, bonded to 4 N, and to 2 Ru of the surface; counted from free Sn(NMe2)4's Sn bonded to 4 N; its own record has a doubt; its sort is unchecked against measurements", "r²SCAN": -1.26, "RPBE": -1.34, "PBEsol": -1.09}, {"member": "Ru(0001), with a quarter layer of O in hcp hollows (2×2)", "note": "3d5/2 of Sn in Sn(NMe2)4, bonded to 4 N, and to 2 Ru of the surface; counted from free Sn(NMe2)4's Sn bonded to 4 N; its sort is unchecked against measurements", "r²SCAN": -1.2, "RPBE": -1.26, "PBEsol": -1.03}, {"member": "bare Mo(110)", "note": "3d5/2 of Sn in Sn(NMe2)4, bonded to 4 N, and to 2 Mo of the surface; counted from free Sn(NMe2)4's Sn bonded to 4 N; its sort is unchecked against measurements", "r²SCAN": -1.35, "RPBE": -1.45, "PBEsol": -1.21}, {"member": "Mo(110), with half a layer of O in threefold hollows (2×1)", "note": "3d5/2 of Sn in Sn(NMe2)4, bonded to 4 N, and to 2 O of the surface; counted from free Sn(NMe2)4's Sn bonded to 4 N; its sort is unchecked against measurements", "r²SCAN": -0.19, "RPBE": -0.37, "PBEsol": -0.23}, {"member": "bare W(110)", "note": "3d5/2 of Sn in Sn(NMe2)4, bonded to 4 N, and to 3 W of the surface; counted from free Sn(NMe2)4's Sn bonded to 4 N; its sort is unchecked against measurements", "r²SCAN": -1.07, "RPBE": -1.2, "PBEsol": -1.03}, {"member": "bare TiN(100)", "note": "3d5/2 of Sn in Sn(NMe2)4, bonded to 4 N; counted from free Sn(NMe2)4's Sn bonded to 4 N; its sort is unchecked against measurements", "r²SCAN": -1.84, "RPBE": -1.94, "PBEsol": -1.75}, {"member": "β-Si₃N₄(0001) with 6.0 NH₂ and 6.0 NH per nm²", "note": "3d5/2 of Sn in Sn(NMe2)4 (which has no bond to the surface), bonded to 4 N; counted from free Sn(NMe2)4's Sn bonded to 4 N; its sort is unchecked against measurements", "r²SCAN": -0.39, "HSE06": -0.39, "PBEsol": -0.42}, {"member": "hydroxylated monoclinic HfO₂(-111), with 2.3 terminal OH and 2.3 bridging OH per nm²", "note": "3d5/2 of Sn in Sn(NMe2)4, bonded to 4 N, and to O of the surface; counted from free Sn(NMe2)4's Sn bonded to 4 N; its sort is unchecked against measurements", "r²SCAN": -0.23, "HSE06": -0.2, "PBEsol": -0.33}, {"member": "amorphous SiO₂ with 4.1 OH per nm²", "note": "3d5/2 of Sn in Sn(NMe2)4 (which has no bond to the surface), bonded to 4 N; counted from free Sn(NMe2)4's Sn bonded to 4 N; its sort is unchecked against measurements", "r²SCAN": 0.92, "HSE06": 0.93, "PBEsol": 0.87}, {"member": "α-cristobalite SiO₂(101) with 4.9 single silanols per nm²", "note": "3d5/2 of Sn in Sn(NMe2)4 (which has no bond to the surface), bonded to 4 N; counted from free Sn(NMe2)4's Sn bonded to 4 N; its sort is unchecked against measurements", "r²SCAN": 1.28, "HSE06": 1.28, "PBEsol": 1.24}, {"member": "amorphous SiO₂ with 4.1 Si–CH₃ per nm²", "note": "3d5/2 of Sn in Sn(NMe2)4 (which has no bond to the surface), bonded to 4 N; counted from free Sn(NMe2)4's Sn bonded to 4 N; its sort is unchecked against measurements", "r²SCAN": -0.58, "HSE06": -0.59, "PBEsol": -0.62}, {"member": "α-cristobalite SiO₂(101) with 2.4 OSiMe₃ and 2.4 OH per nm²", "note": "3d5/2 of Sn in Sn(NMe2)4 (which has no bond to the surface), bonded to 4 N; counted from free Sn(NMe2)4's Sn bonded to 4 N; its sort is unchecked against measurements", "r²SCAN": -0.27, "HSE06": -0.27, "PBEsol": -0.32}], "agreement": {"margin": 0.1, "all methods": {"on_each_member's_sign": {"agree": 13, "disagree": 0}, "on_each_pair's_order": {"agree": 69, "disagree": 0, "too_close_to_tell": 9}}, "PBEsol against r²SCAN": {"on_each_member's_sign": {"agree": 13, "disagree": 0}, "on_each_pair's_order": {"agree": 69, "disagree": 0, "too_close_to_tell": 9}, "mean_difference": 0.03, "mean_absolute_difference_as_percent_of_the_mean_size": 9.0, "mean_absolute_difference_in_changes_between_members_as_percent_of_their_mean_size": 10.5}, "RPBE against r²SCAN": {"on_each_member's_sign": {"agree": 7, "disagree": 0}, "on_each_pair's_order": {"agree": 18, "disagree": 0, "too_close_to_tell": 3}, "mean_difference": -0.11, "mean_absolute_difference_as_percent_of_the_mean_size": 9.1, "mean_absolute_difference_in_changes_between_members_as_percent_of_their_mean_size": 7.9}, "HSE06 against r²SCAN": {"on_each_member's_sign": {"agree": 6, "disagree": 0}, "on_each_pair's_order": {"agree": 14, "disagree": 0, "too_close_to_tell": 1}, "mean_difference": 0.005, "mean_absolute_difference_as_percent_of_the_mean_size": 1.4, "mean_absolute_difference_in_changes_between_members_as_percent_of_their_mean_size": 1.7}}}, {"quantity": "N 1s binding energy from the Fermi level, in eV", "methods_and_checks": ["Plane-wave PAW DFT in VASP 6.6.1, as the difference of total energies with and without a core hole, corrected on a surface for the hole's periodic images. Each functional takes the same structure, which r²SCAN+rVV10 in our DFT code relaxed, mostly from a learned potential's proposal. Each element's binding energies are tied to one measured line, so the functionals' agreement on their size shows little, and it's their changes between members that test them. The runs have a frozen core, and on our test molecules r²SCAN's 2p shifts of Al, Si, P and S were on average 6 to 7% larger than all-electron PySCF's, by up to 0.6 eV, and some metals' were off by as large a share or more. A small shift whose initial- and final-state parts nearly cancel can be off by a larger one. A member with unlike atoms of an element gives the sort that its note names. Unless the quantity names an element, that atom can be of another element from one member to the next, as the one that binds comes first. Outside metals each face has its own zero, its vacuum level, so a change of binding energy between faces includes that of their potentials, and spectra wouldn't show it as it stands. Members can differ in their site and coverage, and their own records have the known errors."], "members": [{"member": "bare Cu(111)", "note": "1s of N in Sn(NMe2)4, bonded to 2 C and Sn, and to Cu of the surface; its own record has a doubt; its sort is unchecked against measurements", "r²SCAN": 397.16, "RPBE": 397.25, "PBEsol": 397.4}, {"member": "bare Ru(0001)", "note": "1s of N in Sn(NMe2)4, bonded to 2 C and Sn, and to Ru of the surface; its own record has a doubt; its sort is unchecked against measurements", "r²SCAN": 397.59, "RPBE": 397.65, "PBEsol": 397.81}, {"member": "Ru(0001), with a quarter layer of O in hcp hollows (2×2)", "note": "1s of N in Sn(NMe2)4, bonded to 2 C and Sn, and to Ru of the surface; its sort is unchecked against measurements", "r²SCAN": 397.3, "RPBE": 397.41, "PBEsol": 397.59}, {"member": "bare Mo(110)", "note": "1s of N in Sn(NMe2)4, bonded to 2 C and Sn, and to Mo of the surface; its sort is unchecked against measurements", "r²SCAN": 398.04, "RPBE": 398.07, "PBEsol": 398.22}, {"member": "Mo(110), with half a layer of O in threefold hollows (2×1)", "note": "1s of N in Sn(NMe2)4, bonded to 2 C and Sn, and to Mo of the surface; its sort is unchecked against measurements", "r²SCAN": 398.41, "RPBE": 398.46, "PBEsol": 398.6}, {"member": "bare W(110)", "note": "1s of N in Sn(NMe2)4, bonded to 2 C and Sn, and to W of the surface; its sort is unchecked against measurements", "r²SCAN": 398.07, "RPBE": 398.12, "PBEsol": 398.27}, {"member": "bare TiN(100)", "note": "1s of N in Sn(NMe2)4, bonded to 2 C and Sn, and to Ti of the surface; its sort is unchecked against measurements", "r²SCAN": 399.72, "RPBE": 399.61, "PBEsol": 399.7}], "agreement": {"margin": 0.1, "all methods": {"on_each_member's_sign": {"agree": 7, "disagree": 0}, "on_each_pair's_order": {"agree": 20, "disagree": 0, "too_close_to_tell": 1}}, "RPBE against r²SCAN": {"on_each_member's_sign": {"agree": 7, "disagree": 0}, "on_each_pair's_order": {"agree": 20, "disagree": 0, "too_close_to_tell": 1}, "mean_difference": 0.04, "mean_absolute_difference_as_percent_of_the_mean_size": 0.0, "mean_absolute_difference_in_changes_between_members_as_percent_of_their_mean_size": 7.6}, "PBEsol against r²SCAN": {"on_each_member's_sign": {"agree": 7, "disagree": 0}, "on_each_pair's_order": {"agree": 20, "disagree": 0, "too_close_to_tell": 1}, "mean_difference": 0.186, "mean_absolute_difference_as_percent_of_the_mean_size": 0.0, "mean_absolute_difference_in_changes_between_members_as_percent_of_their_mean_size": 10.4}}}, {"quantity": "shift from free Sn(NMe2)4's N bonded to 2 C and Sn, in eV", "methods_and_checks": ["Plane-wave PAW DFT in VASP 6.6.1, as the difference of total energies with and without a core hole, corrected on a surface for the hole's periodic images. Each functional takes the same structure, which r²SCAN+rVV10 in our DFT code relaxed, mostly from a learned potential's proposal. Each element's binding energies are tied to one measured line, so the functionals' agreement on their size shows little, and it's their changes between members that test them. The runs have a frozen core, and on our test molecules r²SCAN's 2p shifts of Al, Si, P and S were on average 6 to 7% larger than all-electron PySCF's, by up to 0.6 eV, and some metals' were off by as large a share or more. A small shift whose initial- and final-state parts nearly cancel can be off by a larger one. A member with unlike atoms of an element gives the sort that its note names. Unless the quantity names an element, that atom can be of another element from one member to the next, as the one that binds comes first. Outside metals each face has its own zero, its vacuum level, so a change of binding energy between faces includes that of their potentials, and spectra wouldn't show it as it stands. Members can differ in their site and coverage, and their own records have the known errors."], "members": [{"member": "bare Cu(111)", "note": "1s of N in Sn(NMe2)4, bonded to 2 C and Sn, and to Cu of the surface; counted from free Sn(NMe2)4's N bonded to 2 C and Sn; its own record has a doubt; its sort is unchecked against measurements", "r²SCAN": -1.36, "RPBE": -1.46, "PBEsol": -1.23}, {"member": "bare Ru(0001)", "note": "1s of N in Sn(NMe2)4, bonded to 2 C and Sn, and to Ru of the surface; counted from free Sn(NMe2)4's N bonded to 2 C and Sn; its own record has a doubt; its sort is unchecked against measurements", "r²SCAN": -0.74, "RPBE": -0.81, "PBEsol": -0.56}, {"member": "Ru(0001), with a quarter layer of O in hcp hollows (2×2)", "note": "1s of N in Sn(NMe2)4, bonded to 2 C and Sn, and to Ru of the surface; counted from free Sn(NMe2)4's N bonded to 2 C and Sn; its sort is unchecked against measurements", "r²SCAN": -0.87, "RPBE": -0.89, "PBEsol": -0.65}, {"member": "bare Mo(110)", "note": "1s of N in Sn(NMe2)4, bonded to 2 C and Sn, and to Mo of the surface; counted from free Sn(NMe2)4's N bonded to 2 C and Sn; its sort is unchecked against measurements", "r²SCAN": -0.7, "RPBE": -0.8, "PBEsol": -0.59}, {"member": "Mo(110), with half a layer of O in threefold hollows (2×1)", "note": "1s of N in Sn(NMe2)4, bonded to 2 C and Sn, and to Mo of the surface; counted from free Sn(NMe2)4's N bonded to 2 C and Sn; its sort is unchecked against measurements", "r²SCAN": 0.12, "RPBE": 0.04, "PBEsol": 0.21}, {"member": "bare W(110)", "note": "1s of N in Sn(NMe2)4, bonded to 2 C and Sn, and to W of the surface; counted from free Sn(NMe2)4's N bonded to 2 C and Sn; its sort is unchecked against measurements", "r²SCAN": -0.39, "RPBE": -0.51, "PBEsol": -0.36}, {"member": "bare TiN(100)", "note": "1s of N in Sn(NMe2)4, bonded to 2 C and Sn, and to Ti of the surface; counted from free Sn(NMe2)4's N bonded to 2 C and Sn; its sort is unchecked against measurements", "r²SCAN": -0.95, "RPBE": -1.09, "PBEsol": -0.94}, {"member": "β-Si₃N₄(0001) with 6.0 NH₂ and 6.0 NH per nm²", "note": "1s of N in Sn(NMe2)4 (which has no bond to the surface), bonded to 2 C and Sn; counted from free Sn(NMe2)4's N bonded to 2 C and Sn; its sort is unchecked against measurements", "r²SCAN": -0.45, "HSE06": -0.47, "PBEsol": -0.46}, {"member": "hydroxylated monoclinic HfO₂(-111), with 2.3 terminal OH and 2.3 bridging OH per nm²", "note": "1s of N in Sn(NMe2)4, bonded to 2 C and Sn, and to Hf of the surface; counted from free Sn(NMe2)4's N bonded to 2 C and Sn; its sort is unchecked against measurements", "r²SCAN": -0.18, "HSE06": -0.14, "PBEsol": -0.21}, {"member": "amorphous SiO₂ with 4.1 OH per nm²", "note": "1s of N in Sn(NMe2)4 (which has no bond to the surface), bonded to 2 C and Sn; the mean of 3 at 0.70 and 1 at 1.35 in r²SCAN; counted from free Sn(NMe2)4's N bonded to 2 C and Sn; its sort is unchecked against measurements", "r²SCAN": 0.87, "HSE06": 0.87, "PBEsol": 0.82}, {"member": "α-cristobalite SiO₂(101) with 4.9 single silanols per nm²", "note": "1s of N in Sn(NMe2)4 (which has no bond to the surface), bonded to 2 C and Sn; the mean of 1 at 0.88 and 3 at 1.18 in r²SCAN; counted from free Sn(NMe2)4's N bonded to 2 C and Sn; its sort is unchecked against measurements", "r²SCAN": 1.11, "HSE06": 1.13, "PBEsol": 1.07}, {"member": "amorphous SiO₂ with 4.1 Si–CH₃ per nm²", "note": "1s of N in Sn(NMe2)4 (which has no bond to the surface), bonded to 2 C and Sn; counted from free Sn(NMe2)4's N bonded to 2 C and Sn; its sort is unchecked against measurements", "r²SCAN": -0.6, "HSE06": -0.61, "PBEsol": -0.64}, {"member": "α-cristobalite SiO₂(101) with 2.4 OSiMe₃ and 2.4 OH per nm²", "note": "1s of N in Sn(NMe2)4 (which has no bond to the surface), bonded to 2 C and Sn; the mean of 3 at -0.54 and 1 at -0.06 in r²SCAN; counted from free Sn(NMe2)4's N bonded to 2 C and Sn; its sort is unchecked against measurements", "r²SCAN": -0.42, "HSE06": -0.41, "PBEsol": -0.48}], "agreement": {"margin": 0.1, "all methods": {"on_each_member's_sign": {"agree": 12, "disagree": 0, "too_close_to_tell": 1}, "on_each_pair's_order": {"agree": 66, "disagree": 0, "too_close_to_tell": 12}}, "PBEsol against r²SCAN": {"on_each_member's_sign": {"agree": 13, "disagree": 0}, "on_each_pair's_order": {"agree": 66, "disagree": 0, "too_close_to_tell": 12}, "mean_difference": 0.0415, "mean_absolute_difference_as_percent_of_the_mean_size": 11.4, "mean_absolute_difference_in_changes_between_members_as_percent_of_their_mean_size": 14.0}, "RPBE against r²SCAN": {"on_each_member's_sign": {"agree": 6, "disagree": 0, "too_close_to_tell": 1}, "on_each_pair's_order": {"agree": 17, "disagree": 0, "too_close_to_tell": 4}, "mean_difference": -0.09, "mean_absolute_difference_as_percent_of_the_mean_size": 12.3, "mean_absolute_difference_in_changes_between_members_as_percent_of_their_mean_size": 8.4}, "HSE06 against r²SCAN": {"on_each_member's_sign": {"agree": 6, "disagree": 0}, "on_each_pair's_order": {"agree": 14, "disagree": 0, "too_close_to_tell": 1}, "mean_difference": 0.00667, "mean_absolute_difference_as_percent_of_the_mean_size": 2.8, "mean_absolute_difference_in_changes_between_members_as_percent_of_their_mean_size": 3.1}}}, {"quantity": "C 1s binding energy from the Fermi level, in eV", "methods_and_checks": ["Plane-wave PAW DFT in VASP 6.6.1, as the difference of total energies with and without a core hole, corrected on a surface for the hole's periodic images. Each functional takes the same structure, which r²SCAN+rVV10 in our DFT code relaxed, mostly from a learned potential's proposal. Each element's binding energies are tied to one measured line, so the functionals' agreement on their size shows little, and it's their changes between members that test them. The runs have a frozen core, and on our test molecules r²SCAN's 2p shifts of Al, Si, P and S were on average 6 to 7% larger than all-electron PySCF's, by up to 0.6 eV, and some metals' were off by as large a share or more. A small shift whose initial- and final-state parts nearly cancel can be off by a larger one. A member with unlike atoms of an element gives the sort that its note names. Unless the quantity names an element, that atom can be of another element from one member to the next, as the one that binds comes first. Outside metals each face has its own zero, its vacuum level, so a change of binding energy between faces includes that of their potentials, and spectra wouldn't show it as it stands. Members can differ in their site and coverage, and their own records have the known errors."], "members": [{"member": "bare Cu(111)", "note": "1s of C in Sn(NMe2)4, bonded to 3 H and N; its own record has a doubt; its sort is unchecked against measurements", "r²SCAN": 285.18, "RPBE": 285.21, "PBEsol": 285.18}, {"member": "bare Ru(0001)", "note": "1s of C in Sn(NMe2)4, bonded to 3 H and N; the mean of 4 at 284.76 and 4 at 284.82 in r²SCAN; its own record has a doubt; its sort is unchecked against measurements", "r²SCAN": 284.79, "RPBE": 284.77, "PBEsol": 284.73}, {"member": "Ru(0001), with a quarter layer of O in hcp hollows (2×2)", "note": "1s of C in Sn(NMe2)4, bonded to 3 H and N; the mean of 7 at 284.38 and 1 at 284.67 in r²SCAN; its sort is unchecked against measurements", "r²SCAN": 284.42, "RPBE": 284.46, "PBEsol": 284.45}, {"member": "bare Mo(110)", "note": "1s of C in Sn(NMe2)4, bonded to 3 H and N; the mean of 4 at 285.64 and 4 at 285.32 in r²SCAN; its own record has a doubt; its sort is unchecked against measurements. With a hole in every cell the work function is under 2 eV, so the species probably draws too many electrons.", "r²SCAN": 285.48, "RPBE": 285.44, "PBEsol": 285.4}, {"member": "Mo(110), with half a layer of O in threefold hollows (2×1)", "note": "1s of C in Sn(NMe2)4, bonded to 3 H and N; its own record has a doubt; its sort is unchecked against measurements. With a hole in every cell the work function is under 2 eV, so the species probably draws too many electrons.", "r²SCAN": 285.81, "RPBE": 285.9, "PBEsol": 285.82}, {"member": "bare W(110)", "note": "1s of C in Sn(NMe2)4, bonded to 3 H and N; the mean of 4 at 285.04 and 4 at 285.21 in r²SCAN; its sort is unchecked against measurements", "r²SCAN": 285.13, "RPBE": 285.12, "PBEsol": 285.09}, {"member": "bare TiN(100)", "note": "1s of C in Sn(NMe2)4, bonded to 3 H and N; its own record has a doubt; its sort is unchecked against measurements. With a hole in every cell the work function is under 2 eV, so the species probably draws too many electrons.", "r²SCAN": 286.74, "RPBE": 286.63, "PBEsol": 286.52}], "agreement": {"margin": 0.1, "all methods": {"on_each_member's_sign": {"agree": 7, "disagree": 0}, "on_each_pair's_order": {"agree": 20, "disagree": 0, "too_close_to_tell": 1}}, "RPBE against r²SCAN": {"on_each_member's_sign": {"agree": 7, "disagree": 0}, "on_each_pair's_order": {"agree": 20, "disagree": 0, "too_close_to_tell": 1}, "mean_difference": -0.00286, "mean_absolute_difference_as_percent_of_the_mean_size": 0.0, "mean_absolute_difference_in_changes_between_members_as_percent_of_their_mean_size": 8.7}, "PBEsol against r²SCAN": {"on_each_member's_sign": {"agree": 7, "disagree": 0}, "on_each_pair's_order": {"agree": 20, "disagree": 0, "too_close_to_tell": 1}, "mean_difference": -0.0514, "mean_absolute_difference_as_percent_of_the_mean_size": 0.0, "mean_absolute_difference_in_changes_between_members_as_percent_of_their_mean_size": 10.6}}}, {"quantity": "shift from free Sn(NMe2)4's C bonded to 3 H and N, in eV", "methods_and_checks": ["Plane-wave PAW DFT in VASP 6.6.1, as the difference of total energies with and without a core hole, corrected on a surface for the hole's periodic images. Each functional takes the same structure, which r²SCAN+rVV10 in our DFT code relaxed, mostly from a learned potential's proposal. Each element's binding energies are tied to one measured line, so the functionals' agreement on their size shows little, and it's their changes between members that test them. The runs have a frozen core, and on our test molecules r²SCAN's 2p shifts of Al, Si, P and S were on average 6 to 7% larger than all-electron PySCF's, by up to 0.6 eV, and some metals' were off by as large a share or more. A small shift whose initial- and final-state parts nearly cancel can be off by a larger one. A member with unlike atoms of an element gives the sort that its note names. Unless the quantity names an element, that atom can be of another element from one member to the next, as the one that binds comes first. Outside metals each face has its own zero, its vacuum level, so a change of binding energy between faces includes that of their potentials, and spectra wouldn't show it as it stands. Members can differ in their site and coverage, and their own records have the known errors."], "members": [{"member": "bare Cu(111)", "note": "1s of C in Sn(NMe2)4, bonded to 3 H and N; counted from free Sn(NMe2)4's C bonded to 3 H and N; its own record has a doubt; its sort is unchecked against measurements", "r²SCAN": -0.94, "RPBE": -1.06, "PBEsol": -0.84}, {"member": "bare Ru(0001)", "note": "1s of C in Sn(NMe2)4, bonded to 3 H and N; the mean of 4 at -1.16 and 4 at -1.09 in r²SCAN; counted from free Sn(NMe2)4's C bonded to 3 H and N; its own record has a doubt; its sort is unchecked against measurements", "r²SCAN": -1.13, "RPBE": -1.25, "PBEsol": -1.04}, {"member": "Ru(0001), with a quarter layer of O in hcp hollows (2×2)", "note": "1s of C in Sn(NMe2)4, bonded to 3 H and N; the mean of 7 at -1.37 and 1 at -1.08 in r²SCAN; counted from free Sn(NMe2)4's C bonded to 3 H and N; its sort is unchecked against measurements", "r²SCAN": -1.34, "RPBE": -1.4, "PBEsol": -1.19}, {"member": "bare Mo(110)", "note": "1s of C in Sn(NMe2)4, bonded to 3 H and N; the mean of 4 at -0.69 and 4 at -1.01 in r²SCAN; counted from free Sn(NMe2)4's C bonded to 3 H and N; its own record has a doubt; its sort is unchecked against measurements. With a hole in every cell the work function is under 2 eV, so the species probably draws too many electrons.", "r²SCAN": -0.85, "RPBE": -1.0, "PBEsol": -0.8}, {"member": "Mo(110), with half a layer of O in threefold hollows (2×1)", "note": "1s of C in Sn(NMe2)4, bonded to 3 H and N; counted from free Sn(NMe2)4's C bonded to 3 H and N; its own record has a doubt; its sort is unchecked against measurements. With a hole in every cell the work function is under 2 eV, so the species probably draws too many electrons.", "r²SCAN": -0.06, "RPBE": -0.09, "PBEsol": 0.03}, {"member": "bare W(110)", "note": "1s of C in Sn(NMe2)4, bonded to 3 H and N; the mean of 4 at -1.01 and 4 at -0.84 in r²SCAN; counted from free Sn(NMe2)4's C bonded to 3 H and N; its sort is unchecked against measurements", "r²SCAN": -0.92, "RPBE": -1.09, "PBEsol": -0.94}, {"member": "bare TiN(100)", "note": "1s of C in Sn(NMe2)4, bonded to 3 H and N; counted from free Sn(NMe2)4's C bonded to 3 H and N; its own record has a doubt; its sort is unchecked against measurements. With a hole in every cell the work function is under 2 eV, so the species probably draws too many electrons.", "r²SCAN": -1.52, "RPBE": -1.63, "PBEsol": -1.52}, {"member": "β-Si₃N₄(0001) with 6.0 NH₂ and 6.0 NH per nm²", "note": "1s of C in Sn(NMe2)4 (which has no bond to the surface), bonded to 3 H and N; counted from free Sn(NMe2)4's C bonded to 3 H and N; its sort is unchecked against measurements", "r²SCAN": -0.49, "HSE06": -0.49, "PBEsol": -0.53}, {"member": "hydroxylated monoclinic HfO₂(-111), with 2.3 terminal OH and 2.3 bridging OH per nm²", "note": "1s of C in Sn(NMe2)4, bonded to 3 H and N; counted from free Sn(NMe2)4's C bonded to 3 H and N; its sort is unchecked against measurements", "r²SCAN": -0.57, "HSE06": -0.55, "PBEsol": -0.57}, {"member": "amorphous SiO₂ with 4.1 OH per nm²", "note": "1s of C in Sn(NMe2)4 (which has no bond to the surface), bonded to 3 H and N; counted from free Sn(NMe2)4's C bonded to 3 H and N; its sort is unchecked against measurements", "r²SCAN": 0.58, "HSE06": 0.59, "PBEsol": 0.55}, {"member": "α-cristobalite SiO₂(101) with 4.9 single silanols per nm²", "note": "1s of C in Sn(NMe2)4 (which has no bond to the surface), bonded to 3 H and N; counted from free Sn(NMe2)4's C bonded to 3 H and N; its sort is unchecked against measurements", "r²SCAN": 0.72, "HSE06": 0.73, "PBEsol": 0.7}, {"member": "amorphous SiO₂ with 4.1 Si–CH₃ per nm²", "note": "1s of C in Sn(NMe2)4 (which has no bond to the surface), bonded to 3 H and N; counted from free Sn(NMe2)4's C bonded to 3 H and N; its sort is unchecked against measurements", "r²SCAN": -0.57, "HSE06": -0.56, "PBEsol": -0.6}, {"member": "α-cristobalite SiO₂(101) with 2.4 OSiMe₃ and 2.4 OH per nm²", "note": "1s of C in Sn(NMe2)4 (which has no bond to the surface), bonded to 3 H and N; the mean of 1 at -1.22 and 7 at -0.50 in r²SCAN; counted from free Sn(NMe2)4's C bonded to 3 H and N; its sort is unchecked against measurements", "r²SCAN": -0.59, "HSE06": -0.59, "PBEsol": -0.64}], "agreement": {"margin": 0.1, "all methods": {"on_each_member's_sign": {"agree": 12, "disagree": 0, "too_close_to_tell": 1}, "on_each_pair's_order": {"agree": 68, "disagree": 0, "too_close_to_tell": 10}}, "PBEsol against r²SCAN": {"on_each_member's_sign": {"agree": 12, "disagree": 0, "too_close_to_tell": 1}, "on_each_pair's_order": {"agree": 68, "disagree": 0, "too_close_to_tell": 10}, "mean_difference": 0.0223, "mean_absolute_difference_as_percent_of_the_mean_size": 6.5, "mean_absolute_difference_in_changes_between_members_as_percent_of_their_mean_size": 9.8}, "RPBE against r²SCAN": {"on_each_member's_sign": {"agree": 6, "disagree": 0, "too_close_to_tell": 1}, "on_each_pair's_order": {"agree": 18, "disagree": 0, "too_close_to_tell": 3}, "mean_difference": -0.109, "mean_absolute_difference_as_percent_of_the_mean_size": 11.2, "mean_absolute_difference_in_changes_between_members_as_percent_of_their_mean_size": 11.0}, "HSE06 against r²SCAN": {"on_each_member's_sign": {"agree": 6, "disagree": 0}, "on_each_pair's_order": {"agree": 9, "disagree": 0, "too_close_to_tell": 6}, "mean_difference": 0.00833, "mean_absolute_difference_as_percent_of_the_mean_size": 1.4, "mean_absolute_difference_in_changes_between_members_as_percent_of_their_mean_size": 1.3}}}, {"quantity": "shift from the substrate's own line, of a surface atom that the species has changed, in eV", "methods_and_checks": ["Plane-wave PAW DFT in VASP 6.6.1, as the difference of total energies with and without a core hole, corrected on a surface for the hole's periodic images. Each functional takes the same structure, which r²SCAN+rVV10 in our DFT code relaxed, mostly from a learned potential's proposal. Each element's binding energies are tied to one measured line, so the functionals' agreement on their size shows little, and it's their changes between members that test them. The runs have a frozen core, and on our test molecules r²SCAN's 2p shifts of Al, Si, P and S were on average 6 to 7% larger than all-electron PySCF's, by up to 0.6 eV, and some metals' were off by as large a share or more. A small shift whose initial- and final-state parts nearly cancel can be off by a larger one. A member with unlike atoms of an element gives the sort that its note names. Unless the quantity names an element, that atom can be of another element from one member to the next, as the one that binds comes first. Outside metals each face has its own zero, its vacuum level, so a change of binding energy between faces includes that of their potentials, and spectra wouldn't show it as it stands. Members can differ in their site and coverage, and their own records have the known errors."], "members": [{"member": "bare Cu(111)", "note": "2p3/2 of surface Cu bonded to 9 Cu, and to N of the species; its own record has a doubt; its sort is unchecked against measurements", "r²SCAN": -0.32, "RPBE": -0.31, "PBEsol": -0.3}, {"member": "bare Ru(0001)", "note": "3d5/2 of surface Ru bonded to 9 Ru, and to N of the species; its own record has a doubt; its sort is unchecked against measurements", "r²SCAN": -0.14, "RPBE": -0.13, "PBEsol": -0.11}, {"member": "Ru(0001), with a quarter layer of O in hcp hollows (2×2)", "note": "3d5/2 of surface Ru bonded to 9 Ru, and to N of the species; its sort is unchecked against measurements", "r²SCAN": -0.21, "RPBE": -0.2, "PBEsol": -0.17}, {"member": "bare Mo(110)", "note": "3d5/2 of surface Mo bonded to 10 Mo, and to N and Sn of the species; its sort is unchecked against measurements", "r²SCAN": -0.04, "RPBE": -0.06, "PBEsol": -0.05}, {"member": "Mo(110), with half a layer of O in threefold hollows (2×1)", "note": "3d5/2 of surface Mo bonded to O and 10 Mo, and to N of the species; its sort is unchecked against measurements", "r²SCAN": 0.22, "RPBE": 0.17, "PBEsol": 0.17}, {"member": "bare W(110)", "note": "4f7/2 of surface W bonded to 10 W, and to N and Sn of the species; its sort is unchecked against measurements", "r²SCAN": -0.04, "RPBE": -0.05, "PBEsol": -0.04}, {"member": "bare TiN(100)", "note": "2p3/2 of surface Ti bonded to 5 N, and to N of the species; its sort is unchecked against measurements", "r²SCAN": 0.2, "RPBE": 0.16, "PBEsol": 0.17}, {"member": "hydroxylated monoclinic HfO₂(-111), with 2.3 terminal OH and 2.3 bridging OH per nm²", "note": "4f7/2 of surface Hf bonded to 6 O, and to N of the species; its sort is unchecked against measurements", "r²SCAN": -0.03, "HSE06": -0.01, "PBEsol": -0.04}], "agreement": {"margin": 0.1, "all methods": {"on_each_member's_sign": {"agree": 5, "disagree": 0, "too_close_to_tell": 3}, "on_each_pair's_order": {"agree": 20, "disagree": 0, "too_close_to_tell": 8}}, "PBEsol against r²SCAN": {"on_each_member's_sign": {"agree": 5, "disagree": 0, "too_close_to_tell": 3}, "on_each_pair's_order": {"agree": 20, "disagree": 0, "too_close_to_tell": 8}, "mean_difference": -0.00125, "mean_absolute_difference_as_percent_of_the_mean_size": 15.8, "mean_absolute_difference_in_changes_between_members_as_percent_of_their_mean_size": 16.7}, "RPBE against r²SCAN": {"on_each_member's_sign": {"agree": 5, "disagree": 0, "too_close_to_tell": 2}, "on_each_pair's_order": {"agree": 16, "disagree": 0, "too_close_to_tell": 5}, "mean_difference": -0.0129, "mean_absolute_difference_as_percent_of_the_mean_size": 12.8, "mean_absolute_difference_in_changes_between_members_as_percent_of_their_mean_size": 12.2}}}, {"quantity": "Sn 3d5/2 binding energy from the clean face's vacuum level, in eV", "methods_and_checks": ["Plane-wave PAW DFT in VASP 6.6.1, as the difference of total energies with and without a core hole, corrected on a surface for the hole's periodic images. Each functional takes the same structure, which r²SCAN+rVV10 in our DFT code relaxed, mostly from a learned potential's proposal. Each element's binding energies are tied to one measured line, so the functionals' agreement on their size shows little, and it's their changes between members that test them. The runs have a frozen core, and on our test molecules r²SCAN's 2p shifts of Al, Si, P and S were on average 6 to 7% larger than all-electron PySCF's, by up to 0.6 eV, and some metals' were off by as large a share or more. A small shift whose initial- and final-state parts nearly cancel can be off by a larger one. A member with unlike atoms of an element gives the sort that its note names. Unless the quantity names an element, that atom can be of another element from one member to the next, as the one that binds comes first. Outside metals each face has its own zero, its vacuum level, so a change of binding energy between faces includes that of their potentials, and spectra wouldn't show it as it stands. Members can differ in their site and coverage, and their own records have the known errors."], "members": [{"member": "β-Si₃N₄(0001) with 6.0 NH₂ and 6.0 NH per nm²", "note": "3d5/2 of Sn in Sn(NMe2)4 (which has no bond to the surface), bonded to 4 N; its sort is unchecked against measurements", "r²SCAN": 491.09, "HSE06": 491.19, "PBEsol": 490.91}, {"member": "hydroxylated monoclinic HfO₂(-111), with 2.3 terminal OH and 2.3 bridging OH per nm²", "note": "3d5/2 of Sn in Sn(NMe2)4, bonded to 4 N, and to O of the surface; its sort is unchecked against measurements", "r²SCAN": 491.24, "HSE06": 491.38, "PBEsol": 491.0}, {"member": "amorphous SiO₂ with 4.1 OH per nm²", "note": "3d5/2 of Sn in Sn(NMe2)4 (which has no bond to the surface), bonded to 4 N; its sort is unchecked against measurements", "r²SCAN": 492.4, "HSE06": 492.51, "PBEsol": 492.2}, {"member": "α-cristobalite SiO₂(101) with 4.9 single silanols per nm²", "note": "3d5/2 of Sn in Sn(NMe2)4 (which has no bond to the surface), bonded to 4 N; its sort is unchecked against measurements", "r²SCAN": 492.76, "HSE06": 492.87, "PBEsol": 492.57}, {"member": "amorphous SiO₂ with 4.1 Si–CH₃ per nm²", "note": "3d5/2 of Sn in Sn(NMe2)4 (which has no bond to the surface), bonded to 4 N; its sort is unchecked against measurements", "r²SCAN": 490.9, "HSE06": 490.99, "PBEsol": 490.71}, {"member": "α-cristobalite SiO₂(101) with 2.4 OSiMe₃ and 2.4 OH per nm²", "note": "3d5/2 of Sn in Sn(NMe2)4 (which has no bond to the surface), bonded to 4 N; its sort is unchecked against measurements", "r²SCAN": 491.21, "HSE06": 491.31, "PBEsol": 491.01}], "agreement": {"margin": 0.1, "all methods": {"on_each_member's_sign": {"agree": 6, "disagree": 0}, "on_each_pair's_order": {"agree": 12, "disagree": 0, "too_close_to_tell": 3}}, "HSE06 against r²SCAN": {"on_each_member's_sign": {"agree": 6, "disagree": 0}, "on_each_pair's_order": {"agree": 14, "disagree": 0, "too_close_to_tell": 1}, "mean_difference": 0.108, "mean_absolute_difference_as_percent_of_the_mean_size": 0.0, "mean_absolute_difference_in_changes_between_members_as_percent_of_their_mean_size": 2.2}, "PBEsol against r²SCAN": {"on_each_member's_sign": {"agree": 6, "disagree": 0}, "on_each_pair's_order": {"agree": 12, "disagree": 0, "too_close_to_tell": 3}, "mean_difference": -0.2, "mean_absolute_difference_as_percent_of_the_mean_size": 0.0, "mean_absolute_difference_in_changes_between_members_as_percent_of_their_mean_size": 2.6}}}, {"quantity": "N 1s binding energy from the clean face's vacuum level, in eV", "methods_and_checks": ["Plane-wave PAW DFT in VASP 6.6.1, as the difference of total energies with and without a core hole, corrected on a surface for the hole's periodic images. Each functional takes the same structure, which r²SCAN+rVV10 in our DFT code relaxed, mostly from a learned potential's proposal. Each element's binding energies are tied to one measured line, so the functionals' agreement on their size shows little, and it's their changes between members that test them. The runs have a frozen core, and on our test molecules r²SCAN's 2p shifts of Al, Si, P and S were on average 6 to 7% larger than all-electron PySCF's, by up to 0.6 eV, and some metals' were off by as large a share or more. A small shift whose initial- and final-state parts nearly cancel can be off by a larger one. A member with unlike atoms of an element gives the sort that its note names. Unless the quantity names an element, that atom can be of another element from one member to the next, as the one that binds comes first. Outside metals each face has its own zero, its vacuum level, so a change of binding energy between faces includes that of their potentials, and spectra wouldn't show it as it stands. Members can differ in their site and coverage, and their own records have the known errors."], "members": [{"member": "β-Si₃N₄(0001) with 6.0 NH₂ and 6.0 NH per nm²", "note": "1s of N in Sn(NMe2)4 (which has no bond to the surface), bonded to 2 C and Sn; its sort is unchecked against measurements", "r²SCAN": 402.93, "HSE06": 402.97, "PBEsol": 403.08}, {"member": "hydroxylated monoclinic HfO₂(-111), with 2.3 terminal OH and 2.3 bridging OH per nm²", "note": "1s of N in Sn(NMe2)4, bonded to 2 C and Sn, and to Hf of the surface; its sort is unchecked against measurements", "r²SCAN": 403.2, "HSE06": 403.31, "PBEsol": 403.33}, {"member": "amorphous SiO₂ with 4.1 OH per nm²", "note": "1s of N in Sn(NMe2)4 (which has no bond to the surface), bonded to 2 C and Sn; the mean of 3 at 404.08 and 1 at 404.73 in r²SCAN; its sort is unchecked against measurements", "r²SCAN": 404.24, "HSE06": 404.32, "PBEsol": 404.37}, {"member": "α-cristobalite SiO₂(101) with 4.9 single silanols per nm²", "note": "1s of N in Sn(NMe2)4 (which has no bond to the surface), bonded to 2 C and Sn; the mean of 1 at 404.26 and 3 at 404.56 in r²SCAN; its sort is unchecked against measurements", "r²SCAN": 404.49, "HSE06": 404.57, "PBEsol": 404.62}, {"member": "amorphous SiO₂ with 4.1 Si–CH₃ per nm²", "note": "1s of N in Sn(NMe2)4 (which has no bond to the surface), bonded to 2 C and Sn; its sort is unchecked against measurements", "r²SCAN": 402.77, "HSE06": 402.83, "PBEsol": 402.91}, {"member": "α-cristobalite SiO₂(101) with 2.4 OSiMe₃ and 2.4 OH per nm²", "note": "1s of N in Sn(NMe2)4 (which has no bond to the surface), bonded to 2 C and Sn; the mean of 3 at 402.84 and 1 at 403.32 in r²SCAN; its sort is unchecked against measurements", "r²SCAN": 402.96, "HSE06": 403.03, "PBEsol": 403.07}], "agreement": {"margin": 0.1, "all methods": {"on_each_member's_sign": {"agree": 6, "disagree": 0}, "on_each_pair's_order": {"agree": 14, "disagree": 0, "too_close_to_tell": 1}}, "HSE06 against r²SCAN": {"on_each_member's_sign": {"agree": 6, "disagree": 0}, "on_each_pair's_order": {"agree": 14, "disagree": 0, "too_close_to_tell": 1}, "mean_difference": 0.0733, "mean_absolute_difference_as_percent_of_the_mean_size": 0.0, "mean_absolute_difference_in_changes_between_members_as_percent_of_their_mean_size": 3.3}, "PBEsol against r²SCAN": {"on_each_member's_sign": {"agree": 6, "disagree": 0}, "on_each_pair's_order": {"agree": 14, "disagree": 0, "too_close_to_tell": 1}, "mean_difference": 0.132, "mean_absolute_difference_as_percent_of_the_mean_size": 0.0, "mean_absolute_difference_in_changes_between_members_as_percent_of_their_mean_size": 1.8}}}, {"quantity": "C 1s binding energy from the clean face's vacuum level, in eV", "methods_and_checks": ["Plane-wave PAW DFT in VASP 6.6.1, as the difference of total energies with and without a core hole, corrected on a surface for the hole's periodic images. Each functional takes the same structure, which r²SCAN+rVV10 in our DFT code relaxed, mostly from a learned potential's proposal. Each element's binding energies are tied to one measured line, so the functionals' agreement on their size shows little, and it's their changes between members that test them. The runs have a frozen core, and on our test molecules r²SCAN's 2p shifts of Al, Si, P and S were on average 6 to 7% larger than all-electron PySCF's, by up to 0.6 eV, and some metals' were off by as large a share or more. A small shift whose initial- and final-state parts nearly cancel can be off by a larger one. A member with unlike atoms of an element gives the sort that its note names. Unless the quantity names an element, that atom can be of another element from one member to the next, as the one that binds comes first. Outside metals each face has its own zero, its vacuum level, so a change of binding energy between faces includes that of their potentials, and spectra wouldn't show it as it stands. Members can differ in their site and coverage, and their own records have the known errors."], "members": [{"member": "β-Si₃N₄(0001) with 6.0 NH₂ and 6.0 NH per nm²", "note": "1s of C in Sn(NMe2)4 (which has no bond to the surface), bonded to 3 H and N; its sort is unchecked against measurements", "r²SCAN": 290.47, "HSE06": 290.49, "PBEsol": 290.42}, {"member": "hydroxylated monoclinic HfO₂(-111), with 2.3 terminal OH and 2.3 bridging OH per nm²", "note": "1s of C in Sn(NMe2)4, bonded to 3 H and N; its sort is unchecked against measurements", "r²SCAN": 290.4, "HSE06": 290.44, "PBEsol": 290.38}, {"member": "amorphous SiO₂ with 4.1 OH per nm²", "note": "1s of C in Sn(NMe2)4 (which has no bond to the surface), bonded to 3 H and N; its sort is unchecked against measurements", "r²SCAN": 291.55, "HSE06": 291.57, "PBEsol": 291.49}, {"member": "α-cristobalite SiO₂(101) with 4.9 single silanols per nm²", "note": "1s of C in Sn(NMe2)4 (which has no bond to the surface), bonded to 3 H and N; its sort is unchecked against measurements", "r²SCAN": 291.69, "HSE06": 291.71, "PBEsol": 291.64}, {"member": "amorphous SiO₂ with 4.1 Si–CH₃ per nm²", "note": "1s of C in Sn(NMe2)4 (which has no bond to the surface), bonded to 3 H and N; its sort is unchecked against measurements", "r²SCAN": 290.39, "HSE06": 290.42, "PBEsol": 290.34}, {"member": "α-cristobalite SiO₂(101) with 2.4 OSiMe₃ and 2.4 OH per nm²", "note": "1s of C in Sn(NMe2)4 (which has no bond to the surface), bonded to 3 H and N; the mean of 1 at 289.75 and 7 at 290.47 in r²SCAN; its sort is unchecked against measurements", "r²SCAN": 290.38, "HSE06": 290.4, "PBEsol": 290.31}], "agreement": {"margin": 0.1, "all methods": {"on_each_member's_sign": {"agree": 6, "disagree": 0}, "on_each_pair's_order": {"agree": 9, "disagree": 0, "too_close_to_tell": 6}}, "HSE06 against r²SCAN": {"on_each_member's_sign": {"agree": 6, "disagree": 0}, "on_each_pair's_order": {"agree": 9, "disagree": 0, "too_close_to_tell": 6}, "mean_difference": 0.025, "mean_absolute_difference_as_percent_of_the_mean_size": 0.0, "mean_absolute_difference_in_changes_between_members_as_percent_of_their_mean_size": 1.3}, "PBEsol against r²SCAN": {"on_each_member's_sign": {"agree": 6, "disagree": 0}, "on_each_pair's_order": {"agree": 9, "disagree": 0, "too_close_to_tell": 6}, "mean_difference": -0.05, "mean_absolute_difference_as_percent_of_the_mean_size": 0.0, "mean_absolute_difference_in_changes_between_members_as_percent_of_their_mean_size": 2.8}}}]}